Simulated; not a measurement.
{"material": "amorphous La₀.₈Sn₀.₂O₁.₆ on GaN", "family": "amorphous insulators on GaN and silicon carbide", "design": {"channel": "GaN", "host": "La", "guest": "Sn", "share": 0.2, "nitrogen": 0}, "what": "one periodic stack of amorphous La₀.₈Sn₀.₂O₁.₆ and GaN(0001), with two interfaces", "formula": "Ga120La32Sn8H18N120O73", "method": "Quenched from the melt with the learned potential PET-MAD, and partly relaxed in r²SCAN with the channel's inner planes held. The barriers use this stack's line-up, HSE06 edges for the channel, and dielectric-dependent PBE0 edges for the vibrating glass. The channel is two mirrored halves, whose backs are capped with hydrogen and face each other across a gap.", "check_against_measurements": {"summary": "Barriers for holes were compared with 18 photoemission values from three groups, mostly of simple oxides on GaN. A change of insulator within one group's values was 0.63 eV off, against 1.03 eV for predicting no change, but among the metal oxides alone it was hardly better than predicting no change. Barriers for electrons failed the same check (1.6 eV off, no better than no change), and oxynitrides, the interface's own dipole and the other properties are unchecked.", "properties": {"barrier for holes": {"bar": "missed, with an error in a change of 0.63 eV, where 0.5 was allowed and predicting no change gives 1.03", "least_change_taken_as_resolved": "0.65 eV"}}, "failed": {"barrier for electrons": "an error in a change of 1.63 eV, against a bar of 0.50 and 1.60 for predicting no change"}}, "known_limit": "Against 12 measured cases on GaN and SiC, ten of this method's conduction edges were within about 0.8 eV, as often high as low. MgO's was about 3 eV too low, and that of an oxide of Al and Ti 1.5 eV too high. So a change in the barrier for electrons between insulators was no better than predicting none.", "caveats": ["By our own rule, a cell is partly crystallised if its cations' strongest Bragg peak is over half a perfect crystal's. Glassy ones have 0.15 to 0.4 of it, and some lie between.", "The hybrid's gaps of these glasses can miss those of real films by about 2 eV either way. Silica's is 9.9 eV against a measured 8.9 (Afanas'ev and Stesmans, 2000), and MgO's barriers on GaN are 2.3 eV for holes and 0.1 for electrons, against a measured 1.2 and 2.8 (Supardan and colleagues, 2019)."], "against_photoemission": "This very pair wasn't compared. In the check's La₂O₃ on GaN, the barrier for holes is 0.97 eV below one group's measured value. This design may miss by another amount.", "quench_ps": 13.8, "partly_crystallised": false, "strongest_bragg_peak_of_the_cations": 0.238, "barriers_ev": {"electrons": 1.726, "holes": 0.025}, "r2scan_gap_at_one_k_point_ev": 1.768, "largest_force_left_ev_angstrom": 0.042, "structure_from_learned_potential": {"lattice_angstrom": [[9.567, 5.524, 0.0], [-9.567, 5.524, 0.0], [0.0, 0.0, 47.693]], "sites_fractional": [["Ga", 0.0081, 0.497, 0.588], ["Ga", 0.1658, 0.8276, 0.5883], ["Ga", 0.0015, 0.9966, 0.5896], ["Ga", 0.1668, 0.329, 0.5754], ["Ga", 0.3343, 0.6655, 0.589], ["Ga", 0.3348, 0.1645, 0.5892], ["Ga", 0.5064, 0.4995, 0.5882], ["Ga", 0.6663, 0.831, 0.5897], ["Ga", 0.5071, 0.0071, 0.5878], ["Ga", 0.6721, 0.333, 0.5884], ["Ga", 0.8349, 0.67, 0.5874], ["Ga", 0.8363, 0.1622, 0.5873], ["N", 0.1704, 0.6652, 0.5743], ["N", 0.3343, 0.9984, 0.5756], ["N", 0.1683, 0.1617, 0.574], ["N", 0.3369, 0.4984, 0.5743], ["N", 0.5011, 0.8344, 0.5759], ["N", 0.502, 0.33, 0.5755], ["N", 0.6669, 0.6668, 0.5743], ["N", 0.8349, 0.9944, 0.5753], ["N", 0.6737, 0.1694, 0.5739], ["N", 0.8393, 0.502, 0.5757], ["N", 0.0028, 0.8336, 0.5745], ["N", 0.999, 0.3285, 0.5726], ["Ga", 0.1673, 0.6669, 0.5338], ["Ga", 0.3334, 0.9993, 0.5343], ["Ga", 0.1667, 0.1615, 0.5324], ["Ga", 0.3377, 0.5041, 0.5325], ["Ga", 0.5008, 0.834, 0.5344], ["Ga", 0.5003, 0.3326, 0.5342], ["Ga", 0.6673, 0.6675, 0.5337], ["Ga", 0.8334, 0.9985, 0.5342], ["Ga", 0.6672, 0.1671, 0.5334], ["Ga", 0.8339, 0.5005, 0.5343], ["Ga", 0.0004, 0.8331, 0.5339], ["Ga", 0.9962, 0.3329, 0.5318], ["N", 0.0, 0.5, 0.5204], ["N", 0.1667, 0.8333, 0.5204], ["N", 0.0, 0.0, 0.5204], ["N", 0.1667, 0.3333, 0.5204], ["N", 0.3333, 0.6667, 0.5204], ["N", 0.3333, 0.1667, 0.5204], ["N", 0.5, 0.5, 0.5204], ["N", 0.6667, 0.8333, 0.5204], ["N", 0.5, 0.0, 0.5204], ["N", 0.6667, 0.3333, 0.5204], ["N", 0.8333, 0.6667, 0.5204], ["N", 0.8333, 0.1667, 0.5204], ["Ga", 0.0, 0.5, 0.4794], ["Ga", 0.1667, 0.8333, 0.4794], ["Ga", 0.0, 0.0, 0.4794], ["Ga", 0.1667, 0.3333, 0.4794], ["Ga", 0.3333, 0.6667, 0.4794], ["Ga", 0.3333, 0.1667, 0.4794], ["Ga", 0.5, 0.5, 0.4794], ["Ga", 0.6667, 0.8333, 0.4794], ["Ga", 0.5, 0.0, 0.4794], ["Ga", 0.6667, 0.3333, 0.4794], ["Ga", 0.8333, 0.6667, 0.4794], ["Ga", 0.8333, 0.1667, 0.4794], ["N", 0.1667, 0.6667, 0.466], ["N", 0.3333, 1.0, 0.466], ["N", 0.1667, 0.1667, 0.466], ["N", 0.3333, 0.5, 0.466], ["N", 0.5, 0.8333, 0.466], ["N", 0.5, 0.3333, 0.466], ["N", 0.6667, 0.6667, 0.466], ["N", 0.8333, 1.0, 0.466], ["N", 0.6667, 0.1667, 0.466], ["N", 0.8333, 0.5, 0.466], ["N", 0.0, 0.8333, 0.466], ["N", 1.0, 0.3333, 0.466], ["Ga", 0.1667, 0.6667, 0.4249], ["Ga", 0.3333, 1.0, 0.4249], ["Ga", 0.1667, 0.1667, 0.4249], ["Ga", 0.3333, 0.5, 0.4249], ["Ga", 0.5, 0.8333, 0.4249], ["Ga", 0.5, 0.3333, 0.4249], ["Ga", 0.6667, 0.6667, 0.4249], ["Ga", 0.8333, 1.0, 0.4249], ["Ga", 0.6667, 0.1667, 0.4249], ["Ga", 0.8333, 0.5, 0.4249], ["Ga", 0.0, 0.8333, 0.4249], ["Ga", 1.0, 0.3333, 0.4249], ["N", 0.0, 0.5, 0.4115], ["N", 0.1667, 0.8333, 0.4115], ["N", 0.0, 0.0, 0.4115], ["N", 0.1667, 0.3333, 0.4115], ["N", 0.3333, 0.6667, 0.4115], ["N", 0.3333, 0.1667, 0.4115], ["N", 0.5, 0.5, 0.4115], ["N", 0.6667, 0.8333, 0.4115], ["N", 0.5, 0.0, 0.4115], ["N", 0.6667, 0.3333, 0.4115], ["N", 0.8333, 0.6667, 0.4115], ["N", 0.8333, 0.1667, 0.4115], ["Ga", 0.0, 0.5, 0.3705], ["Ga", 0.1667, 0.8333, 0.3705], ["Ga", 0.0, 0.0, 0.3705], ["Ga", 0.1667, 0.3333, 0.3705], ["Ga", 0.3333, 0.6667, 0.3705], ["Ga", 0.3333, 0.1667, 0.3705], ["Ga", 0.5, 0.5, 0.3705], ["Ga", 0.6667, 0.8333, 0.3705], ["Ga", 0.5, 0.0, 0.3705], ["Ga", 0.6667, 0.3333, 0.3705], ["Ga", 0.8333, 0.6667, 0.3705], ["Ga", 0.8333, 0.1667, 0.3705], ["N", 0.1667, 0.6667, 0.3571], ["N", 0.3333, 1.0, 0.3571], ["N", 0.1667, 0.1667, 0.3571], ["N", 0.3333, 0.5, 0.3571], ["N", 0.5, 0.8333, 0.3571], ["N", 0.5, 0.3333, 0.3571], ["N", 0.6667, 0.6667, 0.3571], ["N", 0.8333, 1.0, 0.3571], ["N", 0.6667, 0.1667, 0.3571], ["N", 0.8333, 0.5, 0.3571], ["N", 0.0, 0.8333, 0.3571], ["N", 1.0, 0.3333, 0.3571], ["H", 0.3333, 1.0, 0.3357], ["H", 0.1667, 0.1667, 0.3357], ["H", 0.3333, 0.5, 0.3357], ["H", 0.5, 0.8333, 0.3357], ["H", 0.6667, 0.6667, 0.3357], ["H", 0.6667, 0.1667, 0.3357], ["H", 0.8333, 0.5, 0.3357], ["H", 0.0, 0.8333, 0.3357], ["H", 1.0, 0.3333, 0.3357], ["Ga", 0.9961, 0.4926, 0.9975], ["Ga", 0.1627, 0.8315, 0.0018], ["Ga", 0.9928, 0.9886, 0.9995], ["Ga", 0.1655, 0.3338, 0.9984], ["Ga", 0.3304, 0.6639, 0.0096], ["Ga", 0.3281, 0.1589, 0.9974], ["Ga", 0.5053, 0.4975, 0.0009], ["Ga", 0.6579, 0.8243, 0.9969], ["Ga", 0.4934, 0.9928, 0.003], ["Ga", 0.6691, 0.3254, 0.0013], ["Ga", 0.8311, 0.6622, 0.0009], ["Ga", 0.8371, 0.159, 0.0007], ["N", 0.1609, 0.6607, 0.0136], ["N", 0.3292, 0.9975, 0.0141], ["N", 0.1632, 0.1639, 0.0115], ["N", 0.3347, 0.497, 0.0135], ["N", 0.4986, 0.8292, 0.0149], ["N", 0.4981, 0.3253, 0.0123], ["N", 0.6663, 0.6653, 0.0136], ["N", 0.8259, 0.9885, 0.0131], ["N", 0.6671, 0.1579, 0.0139], ["N", 0.8332, 0.4947, 0.0133], ["N", 0.9965, 0.8275, 0.0148], ["N", 0.9992, 0.3308, 0.0128], ["Ga", 0.1631, 0.6658, 0.0555], ["Ga", 0.3326, 0.0006, 0.0549], ["Ga", 0.1662, 0.1659, 0.0534], ["Ga", 0.3334, 0.4969, 0.0555], ["Ga", 0.5031, 0.835, 0.0559], ["Ga", 0.4994, 0.3314, 0.054], ["Ga", 0.6673, 0.6676, 0.0544], ["Ga", 0.8323, 0.998, 0.054], ["Ga", 0.6677, 0.1662, 0.0549], ["Ga", 0.8337, 0.4997, 0.0543], ["Ga", 0.999, 0.833, 0.055], ["Ga", 0.0, 0.3334, 0.0541], ["N", 0.0, 0.5, 0.0679], ["N", 0.1667, 0.8333, 0.0679], ["N", 0.0, 0.0, 0.0679], ["N", 0.1667, 0.3333, 0.0679], ["N", 0.3333, 0.6667, 0.0679], ["N", 0.3333, 0.1667, 0.0679], ["N", 0.5, 0.5, 0.0679], ["N", 0.6667, 0.8333, 0.0679], ["N", 0.5, 0.0, 0.0679], ["N", 0.6667, 0.3333, 0.0679], ["N", 0.8333, 0.6667, 0.0679], ["N", 0.8333, 0.1667, 0.0679], ["Ga", 0.0, 0.5, 0.1089], ["Ga", 0.1667, 0.8333, 0.1089], ["Ga", 0.0, 0.0, 0.1089], ["Ga", 0.1667, 0.3333, 0.1089], ["Ga", 0.3333, 0.6667, 0.1089], ["Ga", 0.3333, 0.1667, 0.1089], ["Ga", 0.5, 0.5, 0.1089], ["Ga", 0.6667, 0.8333, 0.1089], ["Ga", 0.5, 0.0, 0.1089], ["Ga", 0.6667, 0.3333, 0.1089], ["Ga", 0.8333, 0.6667, 0.1089], ["Ga", 0.8333, 0.1667, 0.1089], ["N", 0.1667, 0.6667, 0.1223], ["N", 0.3333, 1.0, 0.1223], ["N", 0.1667, 0.1667, 0.1223], ["N", 0.3333, 0.5, 0.1223], ["N", 0.5, 0.8333, 0.1223], ["N", 0.5, 0.3333, 0.1223], ["N", 0.6667, 0.6667, 0.1223], ["N", 0.8333, 1.0, 0.1223], ["N", 0.6667, 0.1667, 0.1223], ["N", 0.8333, 0.5, 0.1223], ["N", 0.0, 0.8333, 0.1223], ["N", 1.0, 0.3333, 0.1223], ["Ga", 0.1667, 0.6667, 0.1634], ["Ga", 0.3333, 1.0, 0.1634], ["Ga", 0.1667, 0.1667, 0.1634], ["Ga", 0.3333, 0.5, 0.1634], ["Ga", 0.5, 0.8333, 0.1634], ["Ga", 0.5, 0.3333, 0.1634], ["Ga", 0.6667, 0.6667, 0.1634], ["Ga", 0.8333, 1.0, 0.1634], ["Ga", 0.6667, 0.1667, 0.1634], ["Ga", 0.8333, 0.5, 0.1634], ["Ga", 0.0, 0.8333, 0.1634], ["Ga", 1.0, 0.3333, 0.1634], ["N", 0.0, 0.5, 0.1768], ["N", 0.1667, 0.8333, 0.1768], ["N", 0.0, 0.0, 0.1768], ["N", 0.1667, 0.3333, 0.1768], ["N", 0.3333, 0.6667, 0.1768], ["N", 0.3333, 0.1667, 0.1768], ["N", 0.5, 0.5, 0.1768], ["N", 0.6667, 0.8333, 0.1768], ["N", 0.5, 0.0, 0.1768], ["N", 0.6667, 0.3333, 0.1768], ["N", 0.8333, 0.6667, 0.1768], ["N", 0.8333, 0.1667, 0.1768], ["Ga", 0.0, 0.5, 0.2178], ["Ga", 0.1667, 0.8333, 0.2178], ["Ga", 0.0, 0.0, 0.2178], ["Ga", 0.1667, 0.3333, 0.2178], ["Ga", 0.3333, 0.6667, 0.2178], ["Ga", 0.3333, 0.1667, 0.2178], ["Ga", 0.5, 0.5, 0.2178], ["Ga", 0.6667, 0.8333, 0.2178], ["Ga", 0.5, 0.0, 0.2178], ["Ga", 0.6667, 0.3333, 0.2178], ["Ga", 0.8333, 0.6667, 0.2178], ["Ga", 0.8333, 0.1667, 0.2178], ["N", 0.1667, 0.6667, 0.2312], ["N", 0.3333, 1.0, 0.2312], ["N", 0.1667, 0.1667, 0.2312], ["N", 0.3333, 0.5, 0.2312], ["N", 0.5, 0.8333, 0.2312], ["N", 0.5, 0.3333, 0.2312], ["N", 0.6667, 0.6667, 0.2312], ["N", 0.8333, 1.0, 0.2312], ["N", 0.6667, 0.1667, 0.2312], ["N", 0.8333, 0.5, 0.2312], ["N", 0.0, 0.8333, 0.2312], ["N", 1.0, 0.3333, 0.2312], ["H", 0.3333, 1.0, 0.2526], ["H", 0.1667, 0.1667, 0.2526], ["H", 0.3333, 0.5, 0.2526], ["H", 0.5, 0.8333, 0.2526], ["H", 0.6667, 0.6667, 0.2526], ["H", 0.6667, 0.1667, 0.2526], ["H", 0.8333, 0.5, 0.2526], ["H", 0.0, 0.8333, 0.2526], ["H", 1.0, 0.3333, 0.2526], ["La", 0.9285, 0.292, 0.8351], ["O", 0.1504, 0.8101, 0.6269], ["O", 0.6545, 0.6772, 0.8829], ["O", 0.0531, 0.2875, 0.6694], ["O", 0.0677, 0.9661, 0.6834], ["La", 0.0133, 0.3939, 0.7077], ["La", 0.7705, 0.5196, 0.8679], ["O", 0.0094, 0.5083, 0.9584], ["O", 0.2756, 0.271, 0.8458], ["O", 0.6646, 0.0223, 0.6755], ["O", 0.7793, 0.1772, 0.7969], ["O", 0.5048, 0.061, 0.8207], ["La", 0.096, 0.8066, 0.8679], ["O", 0.7202, 0.4014, 0.7872], ["O", 0.6499, 0.4966, 0.7366], ["Sn", 0.9993, 0.6702, 0.9426], ["La", 0.6186, 0.2601, 0.7443], ["O", 0.0122, 0.5396, 0.8636], ["O", 0.5809, 0.3877, 0.8912], ["O", 0.7023, 0.7656, 0.8104], ["O", 0.8983, 0.6692, 0.9073], ["O", 0.3232, 0.9705, 0.6724], ["Sn", 0.6662, 0.1226, 0.9485], ["Sn", 0.1743, 0.9758, 0.6485], ["O", 0.1747, 0.0208, 0.8178], ["La", 0.2178, 0.3987, 0.6392], ["O", 0.4337, 0.258, 0.7121], ["O", 0.9374, 0.1188, 0.7164], ["O", 0.6773, 0.5261, 0.6748], ["O", 0.5343, 0.0418, 0.626], ["O", 0.5308, 0.6753, 0.7494], ["La", 0.1154, 0.1506, 0.9343], ["La", 0.9464, 0.1952, 0.766], ["La", 0.9013, 0.0412, 0.6687], ["O", 0.1552, 0.8293, 0.9636], ["La", 0.9501, 0.9022, 0.7948], ["O", 0.1978, 0.9412, 0.7447], ["La", 0.4225, 0.4536, 0.8711], ["O", 0.0324, 0.2815, 0.8779], ["O", 0.7139, 0.7775, 0.6861], ["La", 0.0499, 0.0894, 0.8636], ["O", 0.5109, 0.4982, 0.6266], ["La", 0.2261, 0.809, 0.7135], ["O", 0.511, 0.5026, 0.9624], ["O", 0.4324, 0.2192, 0.7881], ["La", 0.5216, 0.3381, 0.9355], ["O", 0.223, 0.3949, 0.7295], ["O", 0.6804, 0.2995, 0.9627], ["La", 0.6122, 0.5552, 0.7847], ["La", 0.8366, 0.6818, 0.7169], ["La", 0.9686, 0.5574, 0.7809], ["O", 0.7151, 0.2844, 0.8499], ["La", 0.298, 0.9451, 0.7899], ["O", 0.3257, 0.8703, 0.8678], ["La", 0.9069, 0.546, 0.6506], ["O", 0.5738, 0.1057, 0.9127], ["O", 0.4088, 0.7622, 0.7007], ["O", 0.1358, 0.1388, 0.7682], ["O", 0.315, 0.1615, 0.6281], ["O", 0.9754, 0.9659, 0.9617], ["La", 0.1854, 0.1373, 0.7226], ["O", 0.5447, 0.0119, 0.7506], ["La", 0.292, 0.5682, 0.7673], ["Sn", 0.2468, 0.2266, 0.8045], ["La", 0.6346, 0.9022, 0.7237], ["O", 0.8317, 0.6545, 0.9623], ["La", 0.7913, 0.8093, 0.9292], ["O", 0.5169, 0.7925, 0.846], ["Sn", 0.7102, 0.8121, 0.8516], ["O", 0.4863, 0.9796, 0.9643], ["O", 0.8779, 0.7068, 0.7661], ["O", 0.654, 0.819, 0.6287], ["La", 0.4925, 0.2939, 0.6633], ["O", 0.8616, 0.3423, 0.7432], ["O", 0.0293, 0.1634, 0.8146], ["O", 0.7772, 0.0186, 0.85], ["O", 0.9079, 0.8349, 0.8487], ["O", 0.158, 0.715, 0.9148], ["O", 0.8421, 0.1462, 0.9611], ["O", 0.6867, 0.3318, 0.6272], ["O", 0.9208, 0.0074, 0.9061], ["Sn", 0.5923, 0.2715, 0.817], ["O", 0.0279, 0.0106, 0.6278], ["La", 0.3138, 0.9509, 0.9266], ["O", 0.3323, 0.64, 0.6269], ["La", 0.5661, 0.023, 0.8658], ["O", 0.3591, 0.4306, 0.7925], ["O", 0.0002, 0.6361, 0.6942], ["La", 0.0756, 0.4686, 0.9033], ["O", 0.0975, 0.467, 0.8024], ["O", 0.3424, 0.3701, 0.9162], ["O", 0.7975, 0.9583, 0.7658], ["O", 0.3548, 0.3927, 0.6723], ["O", 0.3701, 0.7721, 0.7952], ["La", 0.3717, 0.5657, 0.9404], ["La", 0.2709, 0.6701, 0.8385], ["O", 0.8266, 0.6806, 0.6261], ["Sn", 0.6646, 0.6641, 0.6488], ["O", 0.1137, 0.7434, 0.816], ["La", 0.4402, 0.8402, 0.6548], ["O", 0.302, 0.5713, 0.8916], ["O", 0.3211, 0.1456, 0.9583], ["O", 0.1811, 0.0123, 0.8991], ["O", 0.8471, 0.1532, 0.6255], ["O", 0.1288, 0.61, 0.7442], ["O", 0.03, 0.4729, 0.6249], ["La", 0.457, 0.4982, 0.7135], ["O", 0.593, 0.4474, 0.8321], ["La", 0.62, 0.9379, 0.7967], ["Sn", 0.7128, 0.1799, 0.648], ["O", 0.181, 0.3701, 0.9604], ["O", 0.7902, 0.3254, 0.6778], ["O", 0.6111, 0.794, 0.9592]]}, "structure_after_r2scan": {"lattice_angstrom": [[9.567, 5.524, 0.0], [-9.567, 5.524, 0.0], [0.0, 0.0, 47.693]], "sites_fractional": [["Ga", 0.007, 0.5011, 0.5884], ["Ga", 0.1664, 0.8316, 0.5889], ["Ga", 0.0012, 0.9997, 0.59], ["Ga", 0.1669, 0.3316, 0.576], ["Ga", 0.3339, 0.6687, 0.5896], ["Ga", 0.3357, 0.1689, 0.5894], ["Ga", 0.5058, 0.5026, 0.5888], ["Ga", 0.6656, 0.8347, 0.5897], ["Ga", 0.5071, 0.0103, 0.5878], ["Ga", 0.6712, 0.3361, 0.5882], ["Ga", 0.8343, 0.6736, 0.5876], ["Ga", 0.836, 0.1656, 0.5878], ["N", 0.1703, 0.6688, 0.5744], ["N", 0.3346, 0.0021, 0.5756], ["N", 0.1682, 0.1642, 0.5739], ["N", 0.3366, 0.5015, 0.5745], ["N", 0.5005, 0.8371, 0.5756], ["N", 0.5019, 0.334, 0.5753], ["N", 0.6663, 0.6699, 0.5743], ["N", 0.8351, 0.9981, 0.5754], ["N", 0.674, 0.1725, 0.5737], ["N", 0.8386, 0.5056, 0.5755], ["N", 0.003, 0.8368, 0.5747], ["N", 0.9994, 0.332, 0.5729], ["Ga", 0.1674, 0.6676, 0.5341], ["Ga", 0.3333, 0.9997, 0.5346], ["Ga", 0.1667, 0.1619, 0.5328], ["Ga", 0.3379, 0.5046, 0.533], ["Ga", 0.5006, 0.8344, 0.5346], ["Ga", 0.5003, 0.3332, 0.5344], ["Ga", 0.6672, 0.6678, 0.534], ["Ga", 0.8334, 0.999, 0.5345], ["Ga", 0.6673, 0.1674, 0.5336], ["Ga", 0.8339, 0.5011, 0.5345], ["Ga", 0.0005, 0.8336, 0.5342], ["Ga", 0.9961, 0.3332, 0.5323], ["N", 0.0, 0.5, 0.5204], ["N", 0.1667, 0.8333, 0.5204], ["N", 0.0, 0.0, 0.5204], ["N", 0.1667, 0.3333, 0.5204], ["N", 0.3333, 0.6667, 0.5204], ["N", 0.3333, 0.1667, 0.5204], ["N", 0.5, 0.5, 0.5204], ["N", 0.6667, 0.8333, 0.5204], ["N", 0.5, 0.0, 0.5204], ["N", 0.6667, 0.3333, 0.5204], ["N", 0.8333, 0.6667, 0.5204], ["N", 0.8333, 0.1667, 0.5204], ["Ga", 0.0, 0.5, 0.4794], ["Ga", 0.1667, 0.8333, 0.4794], ["Ga", 0.0, 0.0, 0.4794], ["Ga", 0.1667, 0.3333, 0.4794], ["Ga", 0.3333, 0.6667, 0.4794], ["Ga", 0.3333, 0.1667, 0.4794], ["Ga", 0.5, 0.5, 0.4794], ["Ga", 0.6667, 0.8333, 0.4794], ["Ga", 0.5, 0.0, 0.4794], ["Ga", 0.6667, 0.3333, 0.4794], ["Ga", 0.8333, 0.6667, 0.4794], ["Ga", 0.8333, 0.1667, 0.4794], ["N", 0.1667, 0.6667, 0.466], ["N", 0.3333, 1.0, 0.466], ["N", 0.1667, 0.1667, 0.466], ["N", 0.3333, 0.5, 0.466], ["N", 0.5, 0.8333, 0.466], ["N", 0.5, 0.3333, 0.466], ["N", 0.6667, 0.6667, 0.466], ["N", 0.8333, 1.0, 0.466], ["N", 0.6667, 0.1667, 0.466], ["N", 0.8333, 0.5, 0.466], ["N", 0.0, 0.8333, 0.466], ["N", 1.0, 0.3333, 0.466], ["Ga", 0.1667, 0.6667, 0.4249], ["Ga", 0.3333, 1.0, 0.4249], ["Ga", 0.1667, 0.1667, 0.4249], ["Ga", 0.3333, 0.5, 0.4249], ["Ga", 0.5, 0.8333, 0.4249], ["Ga", 0.5, 0.3333, 0.4249], ["Ga", 0.6667, 0.6667, 0.4249], ["Ga", 0.8333, 1.0, 0.4249], ["Ga", 0.6667, 0.1667, 0.4249], ["Ga", 0.8333, 0.5, 0.4249], ["Ga", 0.0, 0.8333, 0.4249], ["Ga", 1.0, 0.3333, 0.4249], ["N", 0.0, 0.5, 0.4115], ["N", 0.1667, 0.8333, 0.4115], ["N", 0.0, 0.0, 0.4115], ["N", 0.1667, 0.3333, 0.4115], ["N", 0.3333, 0.6667, 0.4115], ["N", 0.3333, 0.1667, 0.4115], ["N", 0.5, 0.5, 0.4115], ["N", 0.6667, 0.8333, 0.4115], ["N", 0.5, 0.0, 0.4115], ["N", 0.6667, 0.3333, 0.4115], ["N", 0.8333, 0.6667, 0.4115], ["N", 0.8333, 0.1667, 0.4115], ["Ga", 0.0, 0.5, 0.3705], ["Ga", 0.1667, 0.8333, 0.3705], ["Ga", 0.0, 0.0, 0.3705], ["Ga", 0.1667, 0.3333, 0.3705], ["Ga", 0.3333, 0.6667, 0.3705], ["Ga", 0.3333, 0.1667, 0.3705], ["Ga", 0.5, 0.5, 0.3705], ["Ga", 0.6667, 0.8333, 0.3705], ["Ga", 0.5, 0.0, 0.3705], ["Ga", 0.6667, 0.3333, 0.3705], ["Ga", 0.8333, 0.6667, 0.3705], ["Ga", 0.8333, 0.1667, 0.3705], ["N", 0.1667, 0.6667, 0.3571], ["N", 0.3333, 1.0, 0.3571], ["N", 0.1667, 0.1667, 0.3571], ["N", 0.3333, 0.5, 0.3571], ["N", 0.5, 0.8333, 0.3571], ["N", 0.5, 0.3333, 0.3571], ["N", 0.6667, 0.6667, 0.3571], ["N", 0.8333, 1.0, 0.3571], ["N", 0.6667, 0.1667, 0.3571], ["N", 0.8333, 0.5, 0.3571], ["N", 0.0, 0.8333, 0.3571], ["N", 1.0, 0.3333, 0.3571], ["H", 0.3333, 1.0, 0.3357], ["H", 0.1667, 0.1667, 0.3357], ["H", 0.3333, 0.5, 0.3357], ["H", 0.5, 0.8333, 0.3357], ["H", 0.6667, 0.6667, 0.3357], ["H", 0.6667, 0.1667, 0.3357], ["H", 0.8333, 0.5, 0.3357], ["H", 0.0, 0.8333, 0.3357], ["H", 1.0, 0.3333, 0.3357], ["Ga", 0.9956, 0.4973, 0.9966], ["Ga", 0.1636, 0.8356, 0.0019], ["Ga", 0.9937, 0.9927, 0.9991], ["Ga", 0.1654, 0.3381, 0.9989], ["Ga", 0.3309, 0.6666, 0.0094], ["Ga", 0.3283, 0.1633, 0.9974], ["Ga", 0.5051, 0.5006, 0.0009], ["Ga", 0.6583, 0.8273, 0.9971], ["Ga", 0.494, 0.9969, 0.0021], ["Ga", 0.6686, 0.3307, 0.0012], ["Ga", 0.8307, 0.6667, 0.0009], ["Ga", 0.8355, 0.1624, 0.0006], ["N", 0.1613, 0.6635, 0.0135], ["N", 0.3305, 0.0013, 0.0142], ["N", 0.1632, 0.1676, 0.0119], ["N", 0.3352, 0.5001, 0.0141], ["N", 0.4984, 0.8332, 0.0148], ["N", 0.4981, 0.3287, 0.0128], ["N", 0.6659, 0.6682, 0.0141], ["N", 0.8265, 0.9925, 0.0131], ["N", 0.6667, 0.1622, 0.0139], ["N", 0.8338, 0.4993, 0.0133], ["N", 0.9973, 0.8317, 0.0149], ["N", 0.9979, 0.3349, 0.0128], ["Ga", 0.1628, 0.6658, 0.0551], ["Ga", 0.333, 0.0012, 0.0546], ["Ga", 0.1661, 0.1663, 0.0532], ["Ga", 0.3336, 0.4974, 0.0553], ["Ga", 0.5031, 0.8357, 0.0555], ["Ga", 0.4993, 0.3317, 0.0539], ["Ga", 0.6672, 0.6678, 0.0543], ["Ga", 0.8324, 0.9985, 0.0538], ["Ga", 0.6675, 0.1666, 0.0546], ["Ga", 0.8338, 0.5003, 0.054], ["Ga", 0.9989, 0.8336, 0.0548], ["Ga", 0.9996, 0.334, 0.0537], ["N", 0.0, 0.5, 0.0679], ["N", 0.1667, 0.8333, 0.0679], ["N", 0.0, 0.0, 0.0679], ["N", 0.1667, 0.3333, 0.0679], ["N", 0.3333, 0.6667, 0.0679], ["N", 0.3333, 0.1667, 0.0679], ["N", 0.5, 0.5, 0.0679], ["N", 0.6667, 0.8333, 0.0679], ["N", 0.5, 0.0, 0.0679], ["N", 0.6667, 0.3333, 0.0679], ["N", 0.8333, 0.6667, 0.0679], ["N", 0.8333, 0.1667, 0.0679], ["Ga", 0.0, 0.5, 0.1089], ["Ga", 0.1667, 0.8333, 0.1089], ["Ga", 0.0, 0.0, 0.1089], ["Ga", 0.1667, 0.3333, 0.1089], ["Ga", 0.3333, 0.6667, 0.1089], ["Ga", 0.3333, 0.1667, 0.1089], ["Ga", 0.5, 0.5, 0.1089], ["Ga", 0.6667, 0.8333, 0.1089], ["Ga", 0.5, 0.0, 0.1089], ["Ga", 0.6667, 0.3333, 0.1089], ["Ga", 0.8333, 0.6667, 0.1089], ["Ga", 0.8333, 0.1667, 0.1089], ["N", 0.1667, 0.6667, 0.1223], ["N", 0.3333, 1.0, 0.1223], ["N", 0.1667, 0.1667, 0.1223], ["N", 0.3333, 0.5, 0.1223], ["N", 0.5, 0.8333, 0.1223], ["N", 0.5, 0.3333, 0.1223], ["N", 0.6667, 0.6667, 0.1223], ["N", 0.8333, 1.0, 0.1223], ["N", 0.6667, 0.1667, 0.1223], ["N", 0.8333, 0.5, 0.1223], ["N", 0.0, 0.8333, 0.1223], ["N", 1.0, 0.3333, 0.1223], ["Ga", 0.1667, 0.6667, 0.1634], ["Ga", 0.3333, 1.0, 0.1634], ["Ga", 0.1667, 0.1667, 0.1634], ["Ga", 0.3333, 0.5, 0.1634], ["Ga", 0.5, 0.8333, 0.1634], ["Ga", 0.5, 0.3333, 0.1634], ["Ga", 0.6667, 0.6667, 0.1634], ["Ga", 0.8333, 1.0, 0.1634], ["Ga", 0.6667, 0.1667, 0.1634], ["Ga", 0.8333, 0.5, 0.1634], ["Ga", 0.0, 0.8333, 0.1634], ["Ga", 1.0, 0.3333, 0.1634], ["N", 0.0, 0.5, 0.1768], ["N", 0.1667, 0.8333, 0.1768], ["N", 0.0, 0.0, 0.1768], ["N", 0.1667, 0.3333, 0.1768], ["N", 0.3333, 0.6667, 0.1768], ["N", 0.3333, 0.1667, 0.1768], ["N", 0.5, 0.5, 0.1768], ["N", 0.6667, 0.8333, 0.1768], ["N", 0.5, 0.0, 0.1768], ["N", 0.6667, 0.3333, 0.1768], ["N", 0.8333, 0.6667, 0.1768], ["N", 0.8333, 0.1667, 0.1768], ["Ga", 0.0, 0.5, 0.2178], ["Ga", 0.1667, 0.8333, 0.2178], ["Ga", 0.0, 0.0, 0.2178], ["Ga", 0.1667, 0.3333, 0.2178], ["Ga", 0.3333, 0.6667, 0.2178], ["Ga", 0.3333, 0.1667, 0.2178], ["Ga", 0.5, 0.5, 0.2178], ["Ga", 0.6667, 0.8333, 0.2178], ["Ga", 0.5, 0.0, 0.2178], ["Ga", 0.6667, 0.3333, 0.2178], ["Ga", 0.8333, 0.6667, 0.2178], ["Ga", 0.8333, 0.1667, 0.2178], ["N", 0.1667, 0.6667, 0.2312], ["N", 0.3333, 1.0, 0.2312], ["N", 0.1667, 0.1667, 0.2312], ["N", 0.3333, 0.5, 0.2312], ["N", 0.5, 0.8333, 0.2312], ["N", 0.5, 0.3333, 0.2312], ["N", 0.6667, 0.6667, 0.2312], ["N", 0.8333, 1.0, 0.2312], ["N", 0.6667, 0.1667, 0.2312], ["N", 0.8333, 0.5, 0.2312], ["N", 0.0, 0.8333, 0.2312], ["N", 1.0, 0.3333, 0.2312], ["H", 0.3333, 1.0, 0.2526], ["H", 0.1667, 0.1667, 0.2526], ["H", 0.3333, 0.5, 0.2526], ["H", 0.5, 0.8333, 0.2526], ["H", 0.6667, 0.6667, 0.2526], ["H", 0.6667, 0.1667, 0.2526], ["H", 0.8333, 0.5, 0.2526], ["H", 0.0, 0.8333, 0.2526], ["H", 1.0, 0.3333, 0.2526], ["La", 0.9252, 0.3254, 0.8343], ["O", 0.1557, 0.8221, 0.6274], ["O", 0.6537, 0.7088, 0.8834], ["O", 0.0465, 0.3073, 0.6705], ["O", 0.075, 0.9802, 0.6839], ["La", 0.0202, 0.4305, 0.708], ["La", 0.7735, 0.5546, 0.8672], ["O", 0.0042, 0.522, 0.9579], ["O", 0.2795, 0.2952, 0.8465], ["O", 0.6659, 0.0305, 0.6752], ["O", 0.7812, 0.2077, 0.796], ["O", 0.5027, 0.093, 0.82], ["La", 0.096, 0.8371, 0.8673], ["O", 0.7186, 0.43, 0.7881], ["O", 0.6493, 0.5219, 0.7367], ["Sn", 0.9966, 0.6878, 0.9424], ["La", 0.62, 0.2835, 0.7449], ["O", 0.011, 0.5667, 0.8632], ["O", 0.5868, 0.4255, 0.8916], ["O", 0.6991, 0.7919, 0.8106], ["O", 0.8958, 0.695, 0.9076], ["O", 0.3349, 0.9963, 0.6715], ["Sn", 0.6681, 0.1385, 0.9476], ["Sn", 0.1779, 0.9887, 0.6484], ["O", 0.1683, 0.0484, 0.8193], ["La", 0.212, 0.4037, 0.6401], ["O", 0.4364, 0.2783, 0.7132], ["O", 0.9312, 0.1174, 0.716], ["O", 0.6738, 0.5386, 0.6752], ["O", 0.5348, 0.0468, 0.6255], ["O", 0.5293, 0.698, 0.7495], ["La", 0.1158, 0.1668, 0.9341], ["La", 0.9465, 0.2195, 0.7653], ["La", 0.9011, 0.0523, 0.6694], ["O", 0.1588, 0.8373, 0.964], ["La", 0.9455, 0.9258, 0.7952], ["O", 0.2077, 0.9722, 0.744], ["La", 0.4235, 0.4817, 0.8709], ["O", 0.0345, 0.3123, 0.8761], ["O", 0.7118, 0.7897, 0.6855], ["La", 0.0484, 0.1193, 0.8628], ["O", 0.5097, 0.5061, 0.6271], ["La", 0.2265, 0.8362, 0.7126], ["O", 0.5087, 0.5029, 0.963], ["O", 0.4272, 0.2521, 0.7893], ["La", 0.5165, 0.3434, 0.9338], ["O", 0.2187, 0.4193, 0.7297], ["O", 0.6787, 0.3112, 0.9629], ["La", 0.6078, 0.5817, 0.7846], ["La", 0.8375, 0.7016, 0.7167], ["La", 0.9671, 0.5857, 0.7803], ["O", 0.7094, 0.3142, 0.8503], ["La", 0.293, 0.9762, 0.7903], ["O", 0.3259, 0.9002, 0.8693], ["La", 0.8959, 0.5477, 0.651], ["O", 0.5752, 0.131, 0.9125], ["O", 0.4037, 0.776, 0.7005], ["O", 0.1341, 0.1608, 0.7688], ["O", 0.3164, 0.1734, 0.6279], ["O", 0.9783, 0.9769, 0.9615], ["La", 0.1865, 0.16, 0.7228], ["O", 0.5519, 0.0401, 0.7497], ["La", 0.2918, 0.598, 0.7667], ["Sn", 0.2441, 0.2562, 0.8051], ["La", 0.6386, 0.9245, 0.724], ["O", 0.831, 0.6698, 0.9628], ["La", 0.7908, 0.8293, 0.9281], ["O", 0.5138, 0.8208, 0.8462], ["Sn", 0.7067, 0.8407, 0.8516], ["O", 0.4906, 0.991, 0.9636], ["O", 0.8797, 0.7375, 0.7653], ["O", 0.6515, 0.8267, 0.6283], ["La", 0.4925, 0.3011, 0.665], ["O", 0.8641, 0.3714, 0.7425], ["O", 0.0325, 0.2006, 0.8148], ["O", 0.7749, 0.0476, 0.8498], ["O", 0.9034, 0.8623, 0.8494], ["O", 0.1514, 0.735, 0.9141], ["O", 0.8386, 0.1536, 0.9613], ["O", 0.6825, 0.3371, 0.6266], ["O", 0.9177, 0.0336, 0.9066], ["Sn", 0.5866, 0.3038, 0.8176], ["O", 0.0273, 0.0176, 0.628], ["La", 0.3119, 0.9644, 0.9259], ["O", 0.3309, 0.646, 0.6274], ["La", 0.564, 0.0523, 0.8649], ["O", 0.3544, 0.4623, 0.794], ["O", 0.9986, 0.6482, 0.6932], ["La", 0.0766, 0.4936, 0.9028], ["O", 0.1, 0.5036, 0.8027], ["O", 0.3373, 0.3807, 0.9161], ["O", 0.7947, 0.9841, 0.7665], ["O", 0.3461, 0.395, 0.6732], ["O", 0.3667, 0.8041, 0.7947], ["La", 0.3735, 0.575, 0.9407], ["La", 0.2668, 0.6963, 0.8371], ["O", 0.8257, 0.6886, 0.626], ["Sn", 0.6635, 0.674, 0.6485], ["O", 0.1075, 0.7725, 0.816], ["La", 0.4407, 0.8494, 0.6551], ["O", 0.3067, 0.5952, 0.8938], ["O", 0.3198, 0.1538, 0.9587], ["O", 0.181, 0.035, 0.9005], ["O", 0.8482, 0.1637, 0.6259], ["O", 0.1277, 0.6405, 0.7437], ["O", 0.0249, 0.4812, 0.6253], ["La", 0.4587, 0.5215, 0.7127], ["O", 0.5912, 0.4814, 0.8325], ["La", 0.618, 0.9669, 0.7965], ["Sn", 0.7094, 0.1868, 0.6479], ["O", 0.1799, 0.3823, 0.9617], ["O", 0.7632, 0.3288, 0.6782], ["O", 0.6089, 0.7973, 0.9601]]}, "definitions": "The barrier for holes is the channel's valence edge less the insulator's, and that for electrons is the insulator's conduction edge less the channel's. By our own rule, the glass's valence edge passes over one filled level for every 20 anions, which in oxides usually puts it 0.2 to 0.7 eV under the highest, and with nitrogen can put it further. Its conduction edge passes over up to as many empty levels that are spread over fewer than ten atoms.", "run_times": ["r²SCAN and HSE06 on the channel's crystal (4 atoms): 11 s on 16 vCPUs (Intel Xeon).", "melt, quench and vibrations of the glass with PET-MAD, 6 runs (91 atoms): 1,310 to 1,636 s each on 4 vCPUs (AMD EPYC).", "r²SCAN relaxation of the glass in the DFT code, 6 runs (91 atoms): 396 to 929 s each on 16 vCPUs (Intel Xeon).", "levels of the glass in the DFT code, once with HSE06 and twice with dielectric-dependent PBE0, 6 runs (91 atoms): 290 to 1,377 s each on 16 vCPUs (Intel Xeon).", "melt and quench of the insulator on the channel with PET-MAD, 10 runs (281 atoms): 1,137 to 1,614 s each on 16 vCPUs (AMD EPYC).", "r²SCAN relaxation of the stack in the DFT code, 10 runs (371 atoms): 678 to 2,433 s each on 16 vCPUs (AMD EPYC, Intel Xeon)."]}